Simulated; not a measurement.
{"what": "The least recoil energy that knocks O off a surface, as in sputtering and in the ion step of plasma atomic layer etching", "surface": "fluorinated rutile GeO₂(110), with 5.6 terminal F and 5.6 bridging F per nm²", "kick": "It's given to the O atom, along the outward normal.", "series": "Other records change the material, its ending, the modifier, its coverage, the kicked atoms or the angle.", "method": "Born–Oppenheimer molecular dynamics in plane-wave PAW DFT, with r²SCAN in VASP, a cutoff of 400 eV and no dipole correction. It has Γ alone, Gaussian smearing of 0.08 eV, whose free energy it follows, and the PAW files F, Ge and O.", "search": "The kicked atoms are given one common velocity, and the rest start still, at 0 K. Velocity Verlet moves them on VASP's forces, with no thermostat and a time step that keeps each move under about 0.1 Å. As bonds stretch, the electrons are solved again from spin-polarised starts, and a lower state is taken. A trial near the threshold then goes back to about where that state became the lower. The energy that it still gains is added to the outward motion of the kicked atoms and their ligands. A trial ends once the leading atom has turned back, or has come clear, with whatever it carries, by 2.5 Å more than the covalent radii's sum and at least 4 Å, or by 0.8 Å less once it's over the whole slab and pulled by under 0.2 eV/Å. One that does neither in 1.6 ps or 700 steps, or that nears the slab's next image, counts as not leaving. One that is clear counts as leaving if it has energy to spare. That is its kinetic energy along the normal, less the binding that remains and the numerical drift of the total energy, of which a hot molecule, or one with atoms that weren't kicked, is charged only its rise's share. The binding comes from the slab and the fragment calculated apart, each neutral and as it stands. Kicks are tried until one that takes it off and one that doesn't lie within 6%. That assumes that a stronger kick never does less, which can fail where the atom runs into others or can take them with it. Where that seemed likely, a weaker kick was tried too.", "limits": "This is one site and one direction, and counts only the first flight. What leaves is taken to be neutral, and the electrons stay in their lowest state that was found. Their total spin is free to change, which a real flight may be too quick for, and would then cost more. There are no vibrations, which would spread the threshold, and no spin–orbit coupling, which would lower it for a heavy open-shell atom. It isn't the ion energy at which sputtering begins, since an ion passes on only part of its energy, and that has to be turned outwards.", "check_against_measurements": "Three thresholds in r²SCAN were checked against electron-beam damage. A threshold's largest part is the energy to free an atom, which was checked by 24 elements' cohesive energies, without zero-point or spin–orbit terms. In r²SCAN those are a mean of 0.36 eV (6%) off, and the differences between elements 0.51 eV (25%), of which 94% have the right sign. The three thresholds meet the marks that were set beforehand, and those differences miss theirs, of 20%. Neither check has a surface of this sort, so it's unchecked.", "slab": "F₂₄Ge₄₈O₈₄, over 107 Å². The slab was cut from the bulk crystal, with 4 trilayers, of which the lowest 2 are held. Some of the top layer's O were each exchanged for two F, at places that were sought with the learned potential PET-MAD and ranked in r²SCAN+rVV10. Its back has the same ending, which is held too. Binding on this face changes with the number of layers. On the bare slab, split water is bound about 0.1 eV (7%) more weakly than with five or six. Its lattice is r²SCAN+rVV10's, from our DFT code. Its free atoms were relaxed in r²SCAN in VASP, to a largest force of 0.03 eV/Å.", "threshold_in_r²SCAN": {"eV": 11.0, "between_eV": [10.67, 11.26], "found": "as the middle of those two kicks, to within 2.7%", "the_O_leaves_just_above_it_as": "O", "ratio_to_the_frozen_removal_energy": 1.4}, "the_kicked_atoms": {"about": "In r²SCAN, before the kick. Bonds are judged by distance, up to 1.25 times the covalent radii's sum, but none is counted between a compound's cations, and only one for an H on a non-metal. Bader's charges scatter by about 0.1 e between like atoms.", "kicked_mass_Da": 16.0, "depth_of_the_O_under_the_highest_atom_Å": 1.85, "bonds_to_the_rest_Å": {"O–Ge": [1.87, 1.91, 1.91]}, "Bader_charges_e": {"the_kicked_O": -1.19, "mean_of_the_atoms_that_hold_it": {"Ge": 2.45}}, "the_slab's_gap_on_these_k_points_eV": 2.69}, "frozen_removal_energy": {"about": "The energy to take the kicked atoms far away with every atom frozen, theirs and the slab's, as single points on the r²SCAN structure. The slab and the free atoms are each neutral, and each the lowest that a few starting spins led to. The other methods start from r²SCAN's electronic states, and only rVV10 has long-range dispersion. Nothing relaxes, so it's more than a desorption energy.", "eV": {"r²SCAN": 7.83, "r²SCAN+rVV10": 7.95, "PBEsol": 7.82, "RPBE": 6.74, "HSE06": 7.64}, "the_methods": "agree that it costs energy", "spread_eV": 1.21, "spread_%_of_r²SCAN's": 15.5, "moments_in_r²SCAN_μB": {"free O": 2, "the slab that is left": 0.0}}, "trials_in_r²SCAN": [{"kick_eV": 10.67, "outcome": "the O turned back", "after_fs": 111, "steps_calculated": 52, "highest_rise_Å": 2.74, "gained_by_changes_of_spin_state_eV": 0.1, "drift_of_the_total_energy_%_of_the_kick": 0.6}, {"kick_eV": 11.26, "outcome": "O leaves", "after_fs": 86, "steps_calculated": 50, "highest_rise_Å": 3.97, "kinetic_energy_along_the_normal_eV": 0.81, "binding_that_remains_eV": 0.08, "spare_eV": 0.71, "gained_by_changes_of_spin_state_eV": 0.21, "drift_of_the_total_energy_%_of_the_kick": 0.2}], "least_energy_of_a_particle_that_could_give_the_kick": {"about": "By the kinematics of one elastic head-on collision, from the r²SCAN threshold. They hold only for one direct hit from behind the atom, as by an electron that has crossed a thin foil, and aren't thresholds for a plasma's ions.", "an_ion_eV": {"He": 17.1, "Ne": 11.1, "Ar": 13.4, "Kr": 20.4, "Xe": 28.3}, "an_electron_keV": 74.5}, "tests_of_the_method": {"The frozen removal energy in r²SCAN on a shifted 2×2 mesh": {"eV": 7.99, "difference_eV": 0.15, "difference_%": 2.0}}, "structure": {"about": "In Å, with atoms counted from 0.", "cell": [[10.619, 0.0, 0.0], [3.333, 10.083, 0.0], [0.0, 0.0, 27.0]], "symbols": ["F", "F", "F", "F", "F", "F", "F", "F", "F", "F", "F", "F", "Ge", "Ge", "Ge", "Ge", "Ge", "Ge", "O", "O", "O", "O", "O", "O", "O", "O", "O", "O", "O", "O", "Ge", "Ge", "Ge", "Ge", "Ge", "Ge", "O", "O", "O", "O", "O", "O", "O", "O", "O", "O", "O", "O", "Ge", "Ge", "Ge", "Ge", "Ge", "Ge", "O", "O", "O", "O", "O", "O", "O", "O", "O", "O", "O", "O", "Ge", "Ge", "Ge", "Ge", "Ge", "Ge", "O", "O", "O", "O", "O", "O", "O", "O", "O", "O", "O", "O", "Ge", "Ge", "Ge", "Ge", "Ge", "Ge", "O", "O", "O", "O", "O", "O", "O", "O", "O", "O", "O", "O", "Ge", "Ge", "Ge", "Ge", "Ge", "Ge", "O", "O", "O", "O", "O", "O", "O", "O", "O", "O", "O", "O", "Ge", "Ge", "Ge", "Ge", "Ge", "Ge", "O", "O", "O", "O", "O", "O", "O", "O", "O", "O", "O", "O", "Ge", "Ge", "Ge", "Ge", "Ge", "Ge", "F", "F", "F", "F", "F", "F", "F", "F", "F", "F", "F", "F"], "positions": [[6.977, 5.042, 2.0], [9.302, 6.722, 2.0], [0.0, 0.0, 2.0], [4.652, 3.361, 2.0], [11.627, 8.402, 2.0], [2.326, 1.68, 2.0], [5.155, 7.562, 2.662], [2.83, 5.882, 2.662], [11.123, 4.201, 2.662], [7.48, 9.243, 2.663], [8.798, 2.521, 2.663], [6.473, 0.841, 2.663], [6.977, 5.042, 3.717], [0.0, 0.0, 3.717], [4.651, 3.361, 3.717], [9.302, 6.722, 3.717], [11.627, 8.403, 3.717], [2.326, 1.681, 3.717], [5.082, 5.214, 3.83], [7.407, 6.895, 3.83], [2.756, 3.534, 3.83], [9.733, 8.575, 3.83], [8.725, 0.173, 3.83], [11.05, 1.854, 3.83], [2.903, 8.23, 3.83], [5.228, 9.91, 3.83], [11.196, 6.55, 3.83], [4.22, 1.508, 3.831], [8.871, 4.869, 3.831], [6.546, 3.189, 3.831], [3.992, 6.722, 3.933], [1.667, 5.042, 3.933], [6.318, 8.403, 3.934], [7.635, 1.681, 3.934], [5.31, 0.0, 3.934], [9.961, 3.361, 3.934], [2.83, 5.882, 5.081], [5.155, 7.562, 5.081], [7.48, 9.243, 5.081], [11.124, 4.201, 5.081], [6.473, 0.841, 5.081], [8.798, 2.521, 5.082], [2.326, 1.681, 5.687], [6.977, 5.042, 5.687], [9.302, 6.722, 5.687], [4.651, 3.361, 5.687], [11.628, 8.402, 5.687], [0.0, 0.0, 5.687], [2.83, 5.882, 7.008], [5.155, 7.562, 7.008], [7.481, 9.243, 7.008], [6.473, 0.84, 7.008], [8.798, 2.521, 7.009], [11.124, 4.201, 7.009], [3.287, 7.699, 6.958], [5.612, 9.379, 6.957], [6.93, 2.657, 6.957], [9.255, 4.338, 6.958], [11.58, 6.018, 6.958], [4.604, 0.977, 6.957], [10.666, 2.385, 6.957], [4.698, 5.746, 6.957], [8.341, 0.704, 6.957], [7.023, 7.426, 6.957], [9.349, 9.106, 6.957], [2.373, 4.065, 6.957], [5.814, 4.201, 6.884], [1.163, 0.84, 6.883], [12.79, 9.243, 6.883], [8.139, 5.882, 6.883], [3.488, 2.521, 6.883], [10.465, 7.562, 6.883], [6.976, 5.042, 8.112], [11.627, 8.403, 8.112], [0.0, 0.0, 8.112], [2.326, 1.681, 8.112], [4.651, 3.361, 8.112], [9.302, 6.722, 8.112], [5.156, 7.561, 8.9], [2.83, 5.881, 8.9], [8.799, 2.52, 8.9], [7.481, 9.242, 8.9], [6.473, 0.84, 8.9], [11.124, 4.2, 8.9], [5.311, 0.0, 10.136], [1.668, 5.041, 10.136], [6.318, 8.402, 10.136], [3.993, 6.721, 10.136], [7.636, 1.68, 10.136], [9.961, 3.36, 10.136], [9.759, 8.539, 10.056], [2.782, 3.498, 10.056], [11.076, 1.818, 10.056], [5.108, 5.179, 10.056], [8.751, 0.137, 10.056], [7.433, 6.859, 10.056], [11.172, 6.584, 10.054], [8.846, 4.903, 10.054], [4.195, 1.543, 10.054], [6.521, 3.223, 10.054], [2.878, 8.264, 10.054], [5.203, 9.945, 10.054], [4.651, 3.361, 10.004], [9.303, 6.722, 10.003], [6.977, 5.041, 10.004], [0.001, 0.0, 10.003], [11.628, 8.402, 10.003], [2.327, 1.68, 10.003], [5.156, 7.562, 11.345], [8.799, 2.521, 11.345], [7.481, 9.242, 11.345], [2.83, 5.882, 11.345], [6.473, 0.84, 11.345], [11.124, 4.201, 11.345], [6.979, 5.04, 11.945], [9.304, 6.721, 11.945], [4.653, 3.36, 11.945], [11.63, 8.401, 11.944], [3.336, 10.082, 11.944], [2.328, 1.679, 11.945], [5.816, 4.2, 13.108], [10.467, 7.561, 13.108], [8.141, 5.881, 13.108], [12.792, 9.242, 13.107], [3.491, 2.52, 13.108], [1.165, 0.84, 13.108], [9.232, 4.372, 13.218], [6.907, 2.691, 13.218], [11.558, 6.052, 13.218], [4.581, 1.011, 13.218], [3.264, 7.732, 13.218], [5.589, 9.413, 13.218], [4.725, 5.71, 13.216], [7.051, 7.39, 13.216], [9.376, 9.071, 13.216], [2.4, 4.029, 13.216], [8.368, 0.669, 13.216], [10.694, 2.349, 13.216], [2.832, 5.88, 13.328], [7.483, 9.241, 13.328], [6.475, 0.839, 13.328], [11.126, 4.2, 13.328], [5.157, 7.561, 13.328], [8.8, 2.519, 13.328], [6.979, 5.041, 14.384], [9.304, 6.722, 14.384], [4.654, 3.361, 14.384], [11.63, 8.402, 14.383], [3.336, 10.082, 14.383], [2.328, 1.68, 14.384], [2.837, 5.882, 15.067], [7.488, 9.242, 15.066], [6.48, 0.84, 15.067], [5.162, 7.562, 15.066], [11.131, 4.201, 15.066], [8.805, 2.521, 15.067]], "held_atoms": [0, 1, 2, 3, 4, 5, 6, 7, 8, 9, 10, 11, 12, 13, 14, 15, 16, 17, 18, 19, 20, 21, 22, 23, 24, 25, 26, 27, 28, 29, 30, 31, 32, 33, 34, 35, 36, 37, 38, 39, 40, 41, 42, 43, 44, 45, 46, 47, 48, 49, 50, 51, 52, 53, 54, 55, 56, 57, 58, 59, 60, 61, 62, 63, 64, 65, 66, 67, 68, 69, 70, 71, 72, 73, 74, 75, 76, 77], "kicked_atoms": [126], "direction_of_the_kick": [0, 0, 1], "moves_of_over_0.2_Å_by_the_end_of_the_trial_at_11.26_eV": {"Ge 122": [0.05, -0.06, 0.33], "O 126": [-0.86, 1.2, 3.97], "O 127": [0.02, -0.01, 0.21], "O 128": [0.0, -0.02, 0.21], "O 137": [-0.11, 0.16, 0.19], "Ge 141": [0.24, -0.02, 0.2], "Ge 143": [-0.06, -0.23, 0.2], "F 144": [-0.44, -0.14, 0.2], "F 145": [0.27, 0.37, 0.2], "F 154": [0.39, -0.23, 0.22], "F 155": [0.09, -0.45, 0.22]}}, "run_times": ["r²SCAN relaxation in VASP (156 atoms): 876 s on 32 vCPUs (AMD EPYC).", "single point in VASP (r²SCAN), 5 runs (155 to 156 atoms): 166 to 689 s each on 32 vCPUs (AMD EPYC, Intel Xeon).", "single points of a free atom or molecule in VASP, in several spin states (r²SCAN) (1 atoms): 37 s on 16 vCPUs (AMD EPYC).", "a leg of a r²SCAN trajectory in VASP, 5 runs (156 atoms): 1,936 to 5,076 s each on 32 vCPUs (AMD EPYC, Intel Xeon).", "single points in VASP (r²SCAN, r²SCAN+rVV10, PBEsol, RPBE), 2 runs (155 to 156 atoms): 251 to 342 s each on 32 vCPUs (AMD EPYC).", "single points of a free atom or molecule in VASP, in several spin states (r²SCAN, r²SCAN+rVV10, PBEsol, RPBE) (1 atoms): 45 s on 16 vCPUs (AMD EPYC).", "r²SCAN single point in VASP, with Bader's charges by critic2 (156 atoms): 171 s on 32 vCPUs (AMD EPYC).", "single points in VASP (r²SCAN, HSE06), 2 runs (155 to 156 atoms): 1,063 to 1,412 s each on 32 vCPUs (AMD EPYC, Intel Xeon).", "single points of a free atom or molecule in VASP, in several spin states (r²SCAN, HSE06) (1 atoms): 55 s on 16 vCPUs (AMD EPYC)."]}